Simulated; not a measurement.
{"formula": "C10H12Ag2N2O6S8", "space_group": "P2_1/c", "property": "electric field gradients and quadrupole couplings", "method": {"name": "r²SCAN+rVV10", "program": "dft", "known_error": "In our tests on 74 crystals, 83 quadrupole couplings of various elements lay typically 10% from the measured ones, and within 25% four times in five, though small ones can be far off."}, "notes": ["The gradients are for atoms at rest. Vzz is the tensor's principal value of largest size. A coupling is the size of eQVzz/h, for the isotope's tabulated quadrupole moment Q (Stone, IAEA, INDC(NDS)-0833, 2021). A site's number counts its element's sites in the structure's order.", "Our tests had no ²H, and no ¹⁴N in a molecule. Where water or a CH₃, NH₃ or NH₄ group turns, a measured coupling is an average, and can be far smaller.", "The remaining notes are on the crystal's structure and ground state.", "r²SCAN+rVV10 puts Cu's and Ag's filled d levels too high, so such a compound's gap is typically 0.6 to 1.1 eV too narrow, and can close."], "caution": "Some of these results are doubtful; see the notes after them.", "structure": {"cell": {"a": 14.139, "b": 8.97, "c": 7.853, "beta": 93.56}, "sites": [["Ag", "4e", 0.1243, 0.012, 0.4009], ["C", "4e", 0.1279, 0.5618, 0.4677], ["C", "4e", 0.2993, 0.5855, 0.6543], ["C", "4e", 0.3355, 0.2076, 0.5187], ["C", "4e", 0.3476, 0.5223, 0.7906], ["C", "4e", 0.465, 0.5207, 0.5499], ["O", "4e", 0.0229, 0.2372, 0.3206], ["O", "4e", 0.0405, 0.0757, 0.6493], ["O", "4e", 0.1512, 0.2429, 0.6838], ["N", "4e", 0.0716, 0.195, 0.7179], ["H", "4e", 0.0551, 0.6017, 0.4603], ["H", "4e", 0.1613, 0.5939, 0.3521], ["H", "4e", 0.1306, 0.0581, 0.9883], ["H", "4e", 0.3194, 0.2662, 0.1488], ["H", "4e", 0.2926, 0.2227, 0.9306], ["H", "4e", 0.4109, 0.222, 0.5039], ["S", "4e", 0.1838, 0.6536, 0.6534], ["S", "4e", 0.3032, 0.0133, 0.489], ["S", "4e", 0.3628, 0.6164, 0.4723], ["S", "4e", 0.4685, 0.0142, 0.2701]], "relaxed_in": "r²SCAN+rVV10", "starting_structure": "a measured one from the Crystallography Open Database"}, "values": {"sites": {"Ag": {"Vzz_1e21_V_per_m2": 8.99, "asymmetry": 0.66}, "C1": {"Vzz_1e21_V_per_m2": 3.31, "asymmetry": 0.07}, "C2": {"Vzz_1e21_V_per_m2": 1.61, "asymmetry": 0.35}, "C3": {"Vzz_1e21_V_per_m2": 3.11, "asymmetry": 0.03}, "C4": {"Vzz_1e21_V_per_m2": 1.67, "asymmetry": 0.25}, "C5": {"Vzz_1e21_V_per_m2": 2.43, "asymmetry": 0.49}, "O1": {"Vzz_1e21_V_per_m2": 21.2, "asymmetry": 0.8, "isotope": "17O", "quadrupole_coupling_size_MHz": 13.1, "highest_NQR_line_MHz": 3.58}, "O2": {"Vzz_1e21_V_per_m2": 21.7, "asymmetry": 0.62, "isotope": "17O", "quadrupole_coupling_size_MHz": 13.4, "highest_NQR_line_MHz": 3.79}, "O3": {"Vzz_1e21_V_per_m2": 21.2, "asymmetry": 0.86, "isotope": "17O", "quadrupole_coupling_size_MHz": 13.1, "highest_NQR_line_MHz": 3.55}, "N": {"Vzz_1e21_V_per_m2": 0.47, "asymmetry": 0.94, "Vzz_axis": "towards a neighbouring O", "isotope": "14N", "quadrupole_coupling_size_MHz": 0.234, "highest_NQR_line_MHz": 0.231}, "H1": {"Vzz_1e21_V_per_m2": 2.81, "asymmetry": 0.03, "isotope": "2H", "quadrupole_coupling_size_MHz": 0.194, "highest_NQR_line_MHz": 0.147}, "H2": {"Vzz_1e21_V_per_m2": 2.8, "asymmetry": 0.05, "isotope": "2H", "quadrupole_coupling_size_MHz": 0.194, "highest_NQR_line_MHz": 0.147}, "H3": {"Vzz_1e21_V_per_m2": 2.74, "asymmetry": 0.04, "isotope": "2H", "quadrupole_coupling_size_MHz": 0.189, "highest_NQR_line_MHz": 0.144}, "H4": {"Vzz_1e21_V_per_m2": 2.85, "asymmetry": 0.06, "isotope": "2H", "quadrupole_coupling_size_MHz": 0.197, "highest_NQR_line_MHz": 0.151}, "H5": {"Vzz_1e21_V_per_m2": 2.78, "asymmetry": 0.03, "isotope": "2H", "quadrupole_coupling_size_MHz": 0.192, "highest_NQR_line_MHz": 0.146}, "H6": {"Vzz_1e21_V_per_m2": 2.79, "asymmetry": 0.05, "isotope": "2H", "quadrupole_coupling_size_MHz": 0.193, "highest_NQR_line_MHz": 0.147}, "S1": {"Vzz_1e21_V_per_m2": -21.6, "asymmetry": 0.83, "isotope": "33S", "quadrupole_coupling_size_MHz": 36.3, "highest_NQR_line_MHz": 20.1}, "S2": {"Vzz_1e21_V_per_m2": -22.7, "asymmetry": 0.76, "isotope": "33S", "quadrupole_coupling_size_MHz": 38.0, "highest_NQR_line_MHz": 20.8}, "S3": {"Vzz_1e21_V_per_m2": -22.3, "asymmetry": 0.86, "isotope": "33S", "quadrupole_coupling_size_MHz": 37.5, "highest_NQR_line_MHz": 20.9}, "S4": {"Vzz_1e21_V_per_m2": -22.5, "asymmetry": 0.85, "isotope": "33S", "quadrupole_coupling_size_MHz": 37.7, "highest_NQR_line_MHz": 21.0}}}, "ground_state": {"method": "r²SCAN+rVV10", "program": "dft", "energy_above_hull_meV_per_atom": 465, "magnetic_order": "none"}, "notes_on_the_results": {"notes": ["By Löwdin's projections, N's p orbital along the axis of Vzz holds 0.98 electrons, and the two across it 1.07 each on average. These counts move charge from anions to cations, so they compare only between sites with like neighbours, and to about 0.03 electron. In our tests an imbalance of under 0.2 electron followed the gradient poorly.", "Where the asymmetry is near 1, Vzz's sign and axis say little.", "The remaining notes are on the crystal's structure and ground state.", "Its volume ends 5% smaller than in the measured structure from which it began."]}, "run_times": {"this_property": ["r²SCAN+rVV10 single point with electric field gradients (80 atoms, 48 k-points): 46 s on 16 vCPUs (AMD EPYC).", "r²SCAN+rVV10 single point (80 atoms, 48 k-points): 73 s on 16 vCPUs (AMD EPYC).", "Together these used 32 vCPU-minutes."]}}